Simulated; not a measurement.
{"formula": "Zr2Co12B7", "space_group": "P-6", "property": "relaxed structure and formation energy", "method": {"name": "r²SCAN", "program": "dft", "known_error": "On magnetic metals in our tests, it missed measured formation enthalpies by 0.08 eV per atom and volumes by 2% on average. Its competing phases and elements may have used any of our builds. Put on one zero, their energies agreed within 0.13 meV per atom in nine of ten, but about one magnetic run in fifty ended in another state."}, "notes": ["A learned potential took the relaxation's first steps, and DFT finished it. No distortion of lower symmetry was looked for, except any that an order of spins or orbitals brings, so the crystal may be unstable against one.", "The hull is built from a list of measured and predicted phases of these elements, in the same method. Most of those were relaxed by a learned potential and then loosely by DFT, which in a few left the potential's cell as it was.", "In our tests the cohesive energies of 22 transition metals missed by 0.4 eV per atom on average, and a compound carries its elements' errors in proportion.", "The states at the Fermi level are averaged over about 0.1 eV.", "A label such as Zr1 counts that element's sites, in the structure's order.", "The formation energy is relative to ω-Zr (lower in r²SCAN than its usual form), ferromagnetic fcc Co (lower in r²SCAN than its usual form) and α-rhombohedral B.", "Our list of phases has no other structure of this formula, so none was compared.", "r²SCAN puts the magnetic metals Cr, Fe and Co too low in energy beside many of their compounds, so one that has been made can seem unstable, most of all where that element is among its competing phases. In our tests, the formation energies of CoSb, Co₂P, Zr₂Co, HfCo₂, FeGe, FeSi and Cr₃Si lay about 0.1 to 0.2 eV per atom above measured ones, but those of Pt's alloys with Cr or Fe (CrPt₃, FePt, FePt₃ and Fe₃Pt) lay about as far below.", "r²SCAN can give a metal moments that are too large, or that the real one lacks, and can choose the wrong order."], "caution": "Some of these results are doubtful; see the notes after them.", "structure": {"cell": {"a": 8.271, "c": 3.344}, "sites": [["Zr", "1a", 0, 0, 0], ["Zr", "1d", "1/3", "2/3", 0.5], ["Co", "3j", 0.0935, 0.3913, 0], ["Co", "3j", 0.3921, 0.2178, 0], ["Co", "3k", 0.0564, 0.7706, 0.5], ["Co", "3k", 0.5465, 0.1183, 0.5], ["B", "1e", "2/3", "1/3", 0], ["B", "3j", 0.0792, 0.6317, 0], ["B", "3k", 0.2696, 0.0499, 0.5]], "relaxed_in": "r²SCAN", "before_relaxation": {"source": "a calculated one from the Alexandria database", "space_group": "P-6", "cell": {"a": 8.336, "c": 3.364}, "sites": [["Zr", "1a", 0, 0, 0], ["Zr", "1d", "1/3", "2/3", 0.5], ["Co", "3j", 0.0938, 0.3913, 0], ["Co", "3j", 0.3928, 0.2182, 0], ["Co", "3k", 0.0557, 0.7705, 0.5], ["Co", "3k", 0.5458, 0.1174, 0.5], ["B", "1e", "2/3", "1/3", 0], ["B", "3j", 0.0788, 0.6313, 0], ["B", "3k", 0.27, 0.0491, 0.5]]}}, "values": {"formation_energy_eV_per_atom": -0.297, "energy_above_hull_meV_per_atom": 89, "cohesive_energy_eV_per_atom": 5.6, "band_gap_eV": 0.0, "states_at_fermi_level_per_eV_per_atom": 0.43, "unenhanced_sommerfeld_coefficient_mJ_per_K2_per_mol_of_atoms": 1.02, "density_g_per_cm3": 8.09, "volume_Å3_per_atom": 9.44, "magnetic_order": "antiferromagnetic", "kind_of_order_is_decided_in_this_method": false, "net_moment_μB_per_formula_unit": 0.0, "dimensions_of_bonding": 3, "is_polar": false, "nearest_neighbours_Å": {"Co–B": 1.97, "Zr–B": 2.59}, "neighbours": {"Zr1": "6 B at 2.65 Å, 12 Co (6 at 2.74, 3 at 2.81 and 3 at 2.93 Å) and 2 Zr at 3.34 Å [ZrB₆ trigonal prism; 3 more B at 3.42 Å]", "Zr2": "6 B at 2.59 Å, 12 Co (6 at 2.72, 3 at 2.82 and 3 at 3.24 Å) and 2 Zr at 3.34 Å [ZrB₆ trigonal prism; 3 more B at 3.46 Å]", "Co1 and Co3": "4 B at 2.05 to 2.14 Å, 5 Co at 2.29 to 2.55 Å and 3 Zr at 2.72 to 2.93 Å [CoB₄ tetrahedron, angles 103 to 115°]", "Co2": "4 B (1 at 1.97, 1 at 2.01 and 2 at 2.08 Å), 7 Co at 2.29 to 2.48 Å and 1 Zr at 2.81 Å [CoB₄ tetrahedron, angles 100 to 113°]", "Co4": "5 B (1 at 2.07, 2 at 2.28 and 2 at 2.36 Å), 9 Co at 2.43 to 2.67 Å and 1 Zr at 3.24 Å", "B1": "9 Co (3 at 1.97 and 6 at 2.28 Å) [BCo₉ tricapped trigonal prism]", "B2": "7 Co (5 at 2.01 to 2.09 and 2 at 2.36 Å) and 2 Zr at 2.59 Å", "B3": "7 Co at 2.07 to 2.14 Å and 2 Zr at 2.65 Å"}, "lowest_mixture_of_other_formulas": [{"formula": "Co", "share_of_atoms": 0.429}, {"formula": "CoB", "space_group": "Pnma", "share_of_atoms": 0.286, "formation_energy_eV_per_atom": -0.287, "structure_is_from": "the Materials Project"}, {"formula": "ZrB2", "space_group": "P6/mmm", "share_of_atoms": 0.286, "formation_energy_eV_per_atom": -1.063, "structure_is_from": "the Materials Project"}], "energy_above_that_mixture_meV_per_atom": 89}, "notes_on_the_results": {"notes": ["The relaxed crystal is itself among the listed phases, one from Alexandria.", "The magnetic order is undecided, since the lowest states are too close to rank with confidence."]}, "run_times": {"relaxation_and_ground_state": ["The learned potential PET-OMat, first guess at the structure, which DFT may not use (21 atoms): 9 s on 4 vCPUs (Intel Xeon).", "r²SCAN single point, 2 runs (21 atoms): 38 s (300 k-points, light settings) and 41 s (63 k-points, spin-polarised) on 4 vCPUs (Intel Xeon).", "r²SCAN single point, 12 runs (spin-polarised): from 11 s (21 atoms, 300 k-points, light settings) to 7.2 min (42 atoms, 216 k-points, light settings) on 16 vCPUs, summing to 21 min.", "r²SCAN single point (42 atoms, 216 k-points, spin-polarised, light settings): 8.0 min on 32 vCPUs (Intel Xeon).", "r²SCAN relaxation, 2 runs (spin-polarised): 19 s (21 atoms, 275 k-points, 5 steps) and 2.1 min (42 atoms, 270 k-points, 4 steps) on 16 vCPUs (AMD EPYC).", "r²SCAN single point with band energies (42 atoms, 270 k-points, bands at 188 k-points, spin-polarised): 4.0 min on 16 vCPUs (AMD EPYC).", "Together these used 12 vCPU-hours."]}}